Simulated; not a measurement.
{"formula": "ZnSiP2", "space_group": "I-42d", "property": "the electronic and static permittivities, Born charges and optical vibrations at Γ", "method": {"name": "the dielectric response, starting from the crystal as relaxed in HSEsol", "program": "our DFT code", "run_in": "HSEsol", "by_quantity": ["birefringence: HSEsol, of the electrons alone, at long wavelengths; in size", "refractive index: HSEsol, of the electrons alone, at long wavelengths"], "in_general": "Perturbation theory gives the electronic permittivity and, except in most magnets, the Born charges. Where it can't take the ground state's functional, another stands in. Harmonic vibrations give the ions' part. Against measurements, r²SCAN's electronic permittivity was typically 5% off (HSE06's 2%), at worst 31% high or 66% low, and the top frequency 3%. Across 120 crystals, r²SCAN's static permittivity was typically 4% off below 20, and 21% above. Our DFT code gives the electrons' response and force constants. A repeat uses VASP. Our own scripts take slopes where runs give only forces or Berry phases, impose symmetry and sum rules, find the modes, and apply Gonze and Lee's formulas.", "caveats": ["Our DFT code calculated the response to a field and the vibrations at Γ by perturbation theory in HSEsol, for the relaxed crystal. The force constants come from a coarser k-mesh than usual, and are corrected by the change that r²SCAN shows between the two. The field's k-mesh was a little too coarse. So the response is corrected by two thirds of the change that r²SCAN shows from that mesh to a converged one, since HSE06's electronic permittivity changed by about that share in our tests."]}, "values": {"electronic_permittivity": 9.0, "static_permittivity": 10.6, "refractive_index": 3.0, "birefringence": 0.008, "lowest_optical_vibration_at_Γ_in_cm⁻¹": 106, "highest_vibration_at_Γ_without_the_longitudinal_shift_in_cm⁻¹": 507, "highest_vibration_at_Γ_with_the_longitudinal_shift_in_cm⁻¹": 530}, "structure": {"cell": {"a": 5.357, "c": 10.408}, "sites": [["Zn", "4a", 0, 0, 0], ["Si", "4b", 0, 0, 0.5], ["P", "8d", 0.2678, 0.25, 0.125]], "relaxed_in": "HSEsol", "starting_structure": "a calculated one from the Open Quantum Materials Database"}, "notes_on_the_results": {"notes": ["Our DFT code calculated the response to a field and the vibrations at Γ by perturbation theory in HSEsol, for the relaxed crystal. The force constants come from a coarser k-mesh than usual, and are corrected by the change that r²SCAN shows between the two. The field's k-mesh was a little too coarse. So the response is corrected by two thirds of the change that r²SCAN shows from that mesh to a converged one, since HSE06's electronic permittivity changed by about that share in our tests. Uncorrected, its mean is 8.87.", "Electronic permittivity ε∞, with the ions held: 8.98 in the plane of a and b and 9.03 along c, with a mean of 9.00. Well below the gap and above the vibrations, the mean gives a refractive index of 3.000, and the birefringence is 0.008, with the higher index for a field along c.", "Born charges in e, as means over directions: Zn +1.63, Si +2.16, P −1.90.", "Static permittivity, with the ions free and the cell held: 10.6 in the plane of a and b and 10.6 along c, with a mean of 10.6. Of the 1.63 that the ions add to the mean, 0.52 comes from the vibration at 506 cm⁻¹ (kinetic energy 55% Si and 45% P), 0.28 from that at 352 cm⁻¹ (81% P and 15% Zn) and 0.25 from that at 507 cm⁻¹ (53% P and 47% Si). The lowest vibration that adds 0.1 or more is at 189 cm⁻¹ (34% P, 34% Zn and 32% Si), and adds 0.15. The polar vibrations' mean frequency, weighted by what each adds and taken over inverse squares, is 347 cm⁻¹.", "Optical vibrations at Γ, without the longitudinal shift, in cm⁻¹: 106* (×2), 136, 151*, 189* (×2), 266* (×2), 330, 333* (×2), 339, 345, 352*, 397, 474* (×2), 479, 506* (×2), 507*. Those marked * are infrared-active. The lowest one's kinetic energy is 73% Zn and 22% P, and the highest one's 53% P and 47% Si. With the field that a long polar wave brings, the highest frequency in any direction is 530 cm⁻¹, and that vibration's kinetic energy is 55% Si and 44% P."]}, "run_times": {"this_calculation": ["Our DFT code, HSEsol DFPT Γ-point phonons with their ground state (8 atoms, 75 k-points): 15 min on 16 vCPUs (AMD EPYC).", "Our DFT code, r²SCAN DFPT Γ-point phonons with their ground state, 2 runs (8 atoms): 25 s (75 k-points) and 28 s (5×5×5 k-mesh) on 16 vCPUs (AMD EPYC).", "Our DFT code, HSEsol single point (8 atoms, 32 k-points): 14 s on 16 vCPUs (AMD EPYC).", "Our DFT code, HSEsol DFPT permittivity and Born charges with their ground state (8 atoms, 32 k-points): 3.5 min on 16 vCPUs (AMD EPYC).", "Our DFT code, HSEsol DFPT permittivity and Born charges with their ground state (8 atoms, 147 k-points): 11 min on 32 vCPUs (Intel Xeon).", "Our DFT code, r²SCAN DFPT permittivity and Born charges with their ground state (8 atoms, 32 k-points): 38 s on 4 vCPUs (Intel Xeon).", "Our DFT code, r²SCAN DFPT permittivity and Born charges with their ground state, 2 runs (8 atoms): 29 s (5×5×5 k-mesh, 6×6×6 k-mesh for the field's response in a reduced basis) and 29 s (147 k-points) on 16 vCPUs (AMD EPYC).", "Together these used 11 vCPU-hours."]}}